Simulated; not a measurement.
{"formula": "BaPdPtGa5", "space_group": "Imm2", "property": "orbital make-up of the electronic states", "method": {"name": "r²SCAN, with Löwdin's projections of the states", "program": "our DFT code", "known_error": "In our tests on 61 crystals, our DFT code and VASP agreed within 0.05 eV on a centre and 1 point on a share nine times in ten, but another choice of orbitals often changes a share by 10 to 60% of itself, and typically moves a centre by 0.1 eV, or by 0.3 for an early metal's d and 0.7 for a metal's p."}, "notes": ["Our DFT code projects the states on free atoms' orbitals, made orthogonal by Löwdin's method, and our own script averages over energy, so counts and shares are approximate.", "A shell's centre is the mean energy of the middle 80% of its filled states, over all its element's atoms, and its marks are the means around their 10% and 90% points. Its count includes its share of the bonds, so a formally empty shell has one too.", "Energies are from the Fermi level, and states are counted down to −12 eV, or −17 for Ba 5p, Ga 4s and Ga 4p. A shell may have gaps between its marks, so its centre is a mean and needn't be a level. Weight in a distant band can pull a mark far out, and the centre too.", "Densities of states are of both spins, and are converged to about 5%, except beside narrow peaks and in dips. Those at the Fermi level are averaged over about 0.1 eV, so beside a steep edge they take in its tail.", "The rest of the states lies in shells that aren't named, such as most elements' outer s, or in no orbital, as between the atoms. Most metals' empty p shells aren't projected on, so their neighbours' counts and shares take in part of that weight.", "The empty d shell of Ba is projected on for the shares, and not for the counts.", "The d shell of Ba is wide enough to take in part of the neighbours' states, so its weight at the Fermi level can be too high.", "These states are calculated without spin–orbit coupling, which would split Ba 5p and Pt 5d."], "structure": {"cell": {"a": 4.239, "b": 7.22, "c": 10.362}, "sites": [["Ba", "2a", 0, 0, 0], ["Pd", "2b", 0, 0.5, 0.2316], ["Pt", "2b", 0, 0.5, 0.7701], ["Ga", "2b", 0, 0.5, 0.0023], ["Ga", "4d", 0, 0.1909, 0.3441], ["Ga", "4d", 0, 0.1906, 0.6527]], "relaxed_in": "r²SCAN", "starting_structure": "a calculated one from the Open Quantum Materials Database"}, "values": {"filled_shells": {"Ba 5p": {"electrons_per_atom": 5.9, "centre_eV": -13.43, "lower_mark_eV": -13.6, "upper_mark_eV": -12.1}, "Pd 4d": {"electrons_per_atom": 9.2, "centre_eV": -3.87, "lower_mark_eV": -5.4, "upper_mark_eV": -2.3}, "Pt 5d": {"electrons_per_atom": 9.0, "centre_eV": -3.97, "lower_mark_eV": -5.8, "upper_mark_eV": -2.1}, "Ga 4s": {"electrons_per_atom": 1.2, "centre_eV": -6.3, "lower_mark_eV": -9.5, "upper_mark_eV": -1.7}, "Ga 4p": {"electrons_per_atom": 2.1, "centre_eV": -3.45, "lower_mark_eV": -8.5, "upper_mark_eV": -0.6}}, "states_at_the_fermi_level_per_eV_per_atom": 0.28, "mean_states_per_eV_per_atom_in_ranges_from_the_fermi_level": {"−1.5 to 0 eV": 0.43, "−0.3 to 0 eV": 0.32, "0 to 0.3 eV": 0.25, "0 to 1.5 eV": 0.3}, "shares_at_the_fermi_level_percent": {"Ga 4p": 56, "Ba 5d": 11, "Ga 4s": 11, "Pt 5d": 9, "Pd 4d": 7, "the rest": 7}, "states_at_the_fermi_level_per_eV_per_atom_of_its_element": {"Ba 5d": 0.25, "Pd 4d": 0.15, "Pt 5d": 0.2, "Ga 4s": 0.048, "Ga 4p": 0.25}}, "ground_state": {"method": "r²SCAN", "program": "our DFT code", "energy_above_hull_meV_per_atom": 26, "magnetic_order": "none"}, "notes_on_the_results": {"notes": ["Within 1.5 eV of the Fermi level the density of states, per eV and atom and averaged over about 0.1 eV, is highest (0.51) at −1.00 eV. Within 1.5 eV of the Fermi level it is lowest (0.24) at +0.15 eV."]}, "run_times": {"this_property": ["Our DFT code, r²SCAN single point with density of states, 2 runs (8 atoms, 10×10×10 k-mesh, 18×18×18 k-mesh for the density of states): 91 to 92 s each on 16 vCPUs (AMD EPYC).", "Of these, the runs added for the analysis of the shells (methods run: r²SCAN) used 25 vCPU-minutes.", "Of these, the runs added for the analysis of the Fermi level (methods run: r²SCAN) used 24 vCPU-minutes.", "A calculation may also rest on runs that weren't added for it."]}}